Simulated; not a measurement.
{"formula": "Co2P", "space_group": "Pnma", "property": "relaxed structure and formation energy", "method": {"name": "r²SCAN", "program": "dft", "known_error": "On magnetic metals in our tests, it missed measured formation enthalpies by 0.08 eV per atom and volumes by 2% on average. Its competing phases and elements may have used any of our builds. Put on one zero, their energies agreed within 0.13 meV per atom in nine of ten, but about one magnetic run in fifty ended in another state."}, "notes": ["A learned potential took the relaxation's first steps, and DFT finished it. No distortion of lower symmetry was looked for, except any that an order of spins or orbitals brings, so the crystal may be unstable against one.", "The hull is built from a list of measured and predicted phases of these elements, in the same method. Most of those were relaxed by a learned potential and then loosely by DFT, which in a few left the potential's cell as it was.", "In our tests the cohesive energies of 22 transition metals missed by 0.4 eV per atom on average, and a compound carries its elements' errors in proportion.", "A label such as Co1 counts that element's sites, in the structure's order.", "A real form can lie above another if it is made at high pressure or temperature. DFT can also misrank two forms, as r²SCAN puts rutile above anatase, and hcp Co above bcc.", "r²SCAN puts the magnetic metals Cr, Fe and Co too low in energy beside many of their compounds, so one that has been made can seem unstable, most of all where that element is among its competing phases. In our tests, the formation energies of CoSb, Co₂P, Zr₂Co, HfCo₂, FeGe, FeSi and Cr₃Si lay about 0.1 to 0.2 eV per atom above measured ones, but those of Pt's alloys with Cr or Fe (CrPt₃, FePt, FePt₃ and Fe₃Pt) lay about as far below.", "r²SCAN can give a metal moments that are too large, or that the real one lacks, and can choose the wrong order."], "caution": "Some of these results are doubtful; see the notes after them.", "structure": {"cell": {"a": 5.737, "b": 3.455, "c": 6.435}, "sites": [["Co", "4c", 0.0374, 0.25, 0.1673], ["Co", "4c", 0.1397, 0.25, 0.5656], ["P", "4c", 0.2597, 0.25, 0.878]], "relaxed_in": "r²SCAN", "before_relaxation": {"source": "a measured one from the Crystallography Open Database", "space_group": "Pnma", "cell": {"a": 5.646, "b": 3.513, "c": 6.608}, "sites": [["Co", "4c", 0.0315, 0.25, 0.1657], ["Co", "4c", 0.144, 0.25, 0.5647], ["P", "4c", 0.2539, 0.25, 0.8751]]}}, "values": {"formation_energy_eV_per_atom": -0.406, "energy_above_hull_meV_per_atom": 50, "cohesive_energy_eV_per_atom": 4.69, "band_gap_eV": 0.0, "states_at_fermi_level_per_eV_per_atom": 0.25, "unenhanced_sommerfeld_coefficient_mJ_per_K2_per_mol_of_atoms": 0.6, "density_g_per_cm3": 7.75, "volume_Å3_per_atom": 10.63, "magnetic_order": "antiferromagnetic", "kind_of_order_is_decided_in_this_method": true, "net_moment_μB_per_formula_unit": 0.0, "dimensions_of_bonding": 3, "is_polar": false, "nearest_neighbours_Å": {"Co–P": 2.12}, "neighbours": {"Co1": "5 P (1 at 2.26, 2 at 2.44 and 2 at 2.49 Å) and 8 Co at 2.62 to 2.79 Å", "Co2": "4 P (1 at 2.12, 2 at 2.19 and 1 at 2.21 Å) and 8 Co at 2.50 to 2.73 Å [CoP₄ tetrahedron, angles 99 to 116°]", "P": "9 Co at 2.12 to 2.49 Å"}, "lowest_mixture_of_other_formulas": [{"formula": "Co12P7", "space_group": "P-6", "share_of_atoms": 0.528, "formation_energy_eV_per_atom": -0.394, "structure_is_from": "OQMD"}, {"formula": "Co12P5", "space_group": "I4/m", "share_of_atoms": 0.472, "formation_energy_eV_per_atom": -0.322, "structure_is_by_analogy": true}], "energy_above_that_mixture_meV_per_atom": -46}, "measured": ["Measured at an unlisted temperature: a = 5.646 Å, b = 3.513 Å and c = 6.608 Å (Wyckoff, Crystal Structures, volume 1, 1963; COD 9009202). The relaxed volume is 2.7% smaller. In the measured cell, the relaxed fractional coordinates put every atom within 0.04 Å of its measured place.", "Measured: density 7.4 g/cm³ (pycnometry).", "Measured: density 7.55 g/cm³ (theoretical density).", "Measured: density 7.5 g/cm³ (C23).", "Measured: formation enthalpy -45 kcal/mol (298 K).", "Measured: formation enthalpy -187.4 kJ/mol (rhomb, 298 K).", "Measured: formation enthalpy -188 kJ/mol (298 K).", "Measured: volume 10.92 Å³/atom (diffraction)."], "notes_on_the_results": {"notes": ["The states at the Fermi level are averaged over about 0.1 eV. Its bands overlap so little that this average may be what gives it most of them, so they and the Sommerfeld coefficient are only rough.", "Through its 5 P, Co1 shares edges with 12 Co, and corners with 16 Co (Co–P–Co 115 to 144°). Through its 4 P, Co2 shares edges with 8 Co, and corners with 16 Co (Co–P–Co 104 to 144°).", "The formation energy is relative to ferromagnetic fcc Co (lower in r²SCAN than its usual form) and black P (measured enthalpies usually start from red P or else from white P, which lies higher).", "The crystal lies 50 meV per atom above another structure of this formula, one built by analogy with a form of Rh₂P, in space group Fm-3m. That structure has a formation energy of −0.455 eV per atom and 11.1 Å³ per atom, and is listed with 3 atoms in its primitive cell. On its own mesh of k-points, that structure's gap is zero in r²SCAN.", "The relaxed crystal is itself among the listed phases, one from the Materials Project, and the Materials Project or the COD lists a sample in its space group.", "In its magnetic order, a distortion shifts atoms by up to 0.01 Å, which is averaged out in the structure that is given.", "It has no gap, as the valence and conduction bands overlap, by at least 0.16 eV."]}, "run_times": {"relaxation_and_ground_state": ["r²SCAN single point, 2 runs (12 atoms): 11 s (360 k-points, light settings) and 16 s (72 k-points, spin-polarised) on 4 vCPUs (AMD EPYC).", "r²SCAN single point, 23 runs (spin-polarised): from 7 s (12 atoms, 400 k-points, light settings) to 55 s (24 atoms, 392 k-points) on 16 vCPUs (AMD EPYC), summing to 8.4 min.", "r²SCAN relaxation, 6 runs (spin-polarised): from 27 s (12 atoms, 320 k-points, 7 steps) to 74 s (24 atoms, 180 k-points, 7 steps) on 16 vCPUs (AMD EPYC), summing to 5.2 min.", "r²SCAN single point with band energies, 3 runs (24 atoms, 350 k-points, spin-polarised): from 47 s (bands at 42 k-points) to 74 s (bands at 252 k-points) on 16 vCPUs (AMD EPYC), summing to 3.0 min.", "Together these used 4.5 vCPU-hours."]}}